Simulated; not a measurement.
{"formula": "LaTiO2N", "space_group": "P1", "property": "electric field gradients and quadrupole couplings", "method": {"name": "r²SCAN", "program": "dft", "known_error": "In our tests on 74 crystals, 83 quadrupole couplings of various elements lay typically 10% from the measured ones, and within 25% four times in five, though small ones can be far off."}, "notes": ["The gradients are for atoms at rest. Vzz is the tensor's principal value of largest size. A coupling is the size of eQVzz/h, for the isotope's tabulated quadrupole moment Q (Stone, IAEA, INDC(NDS)-0833, 2021). A site's number counts its element's sites in the structure's order."], "caution": "Some of these results are doubtful; see the notes after them.", "structure": {"cell": {"a": 5.604, "b": 5.589, "c": 7.862, "alpha": 90.12, "beta": 89.87, "gamma": 91.03}, "sites": [["La", "1a", 0, 0, 0], ["La", "1a", -0.0042, 0.9979, 0.531], ["La", "1a", 0.5045, 0.4951, 0.5276], ["La", "1a", 0.502, 0.4914, 0.0021], ["Ti", "1a", 0.009, 0.5025, 0.763], ["Ti", "1a", 0.491, 0.9845, 0.7668], ["Ti", "1a", 0.5001, 0.9928, 0.2616], ["Ti", "1a", 1.0047, 0.4967, 0.2732], ["O", "1a", 0.2376, 0.753, 0.204], ["O", "1a", 0.2613, 0.2502, 0.24], ["O", "1a", 0.4402, -0.0466, 0.4983], ["O", "1a", 0.5557, 0.0331, 0.0129], ["O", "1a", 0.7338, 0.2478, 0.7105], ["O", "1a", 0.7281, 0.7285, 0.2614], ["O", "1a", 0.7543, 0.2242, 0.3037], ["O", "1a", 0.933, 0.4434, 0.0089], ["N", "1a", 0.2373, 0.2304, 0.7658], ["N", "1a", 0.2558, 0.7347, 0.8066], ["N", "1a", 0.7529, 0.752, 0.7475], ["N", "1a", 1.0477, 0.5256, 0.5004]], "relaxed_in": "r²SCAN", "starting_structure": "a calculated one from the Materials Project"}, "values": {"sites": {"La1": {"Vzz_1e21_V_per_m2": -12.0, "asymmetry": 0.1, "isotope": "139La", "quadrupole_coupling_size_MHz": 59.9, "highest_NQR_line_MHz": 12.8}, "La2": {"Vzz_1e21_V_per_m2": -8.97, "asymmetry": 0.37, "isotope": "139La", "quadrupole_coupling_size_MHz": 44.7, "highest_NQR_line_MHz": 9.44}, "La3": {"Vzz_1e21_V_per_m2": -12.1, "asymmetry": 0.24, "isotope": "139La", "quadrupole_coupling_size_MHz": 60.2, "highest_NQR_line_MHz": 12.8}, "La4": {"Vzz_1e21_V_per_m2": -12.8, "asymmetry": 0.22, "isotope": "139La", "quadrupole_coupling_size_MHz": 63.7, "highest_NQR_line_MHz": 13.6}, "Ti1": {"Vzz_1e21_V_per_m2": -4.32, "asymmetry": 0.6, "isotope": "49Ti", "quadrupole_coupling_size_MHz": 25.8, "highest_NQR_line_MHz": 5.32}, "Ti2": {"Vzz_1e21_V_per_m2": 8.46, "asymmetry": 0.6, "isotope": "49Ti", "quadrupole_coupling_size_MHz": 50.5, "highest_NQR_line_MHz": 10.4}, "Ti3": {"Vzz_1e21_V_per_m2": -1.97, "asymmetry": 0.12, "isotope": "49Ti", "quadrupole_coupling_size_MHz": 11.7, "highest_NQR_line_MHz": 2.51}, "Ti4": {"Vzz_1e21_V_per_m2": -7.09, "asymmetry": 0.06, "isotope": "49Ti", "quadrupole_coupling_size_MHz": 42.3, "highest_NQR_line_MHz": 9.06}, "O1": {"Vzz_1e21_V_per_m2": -1.9, "asymmetry": 0.75, "isotope": "17O", "quadrupole_coupling_size_MHz": 1.18, "highest_NQR_line_MHz": 0.325}, "O2": {"Vzz_1e21_V_per_m2": -1.39, "asymmetry": 0.97, "isotope": "17O", "quadrupole_coupling_size_MHz": 0.861, "highest_NQR_line_MHz": 0.229}, "O3": {"Vzz_1e21_V_per_m2": 1.12, "asymmetry": 0.77, "isotope": "17O", "quadrupole_coupling_size_MHz": 0.695, "highest_NQR_line_MHz": 0.191}, "O4": {"Vzz_1e21_V_per_m2": 1.29, "asymmetry": 0.42, "isotope": "17O", "quadrupole_coupling_size_MHz": 0.796, "highest_NQR_line_MHz": 0.231}, "O5": {"Vzz_1e21_V_per_m2": -1.04, "asymmetry": 0.87, "isotope": "17O", "quadrupole_coupling_size_MHz": 0.641, "highest_NQR_line_MHz": 0.173}, "O6": {"Vzz_1e21_V_per_m2": 1.35, "asymmetry": 0.91, "isotope": "17O", "quadrupole_coupling_size_MHz": 0.838, "highest_NQR_line_MHz": 0.225}, "O7": {"Vzz_1e21_V_per_m2": -1.58, "asymmetry": 0.76, "isotope": "17O", "quadrupole_coupling_size_MHz": 0.976, "highest_NQR_line_MHz": 0.269}, "O8": {"Vzz_1e21_V_per_m2": -0.79, "asymmetry": 0.79, "isotope": "17O", "quadrupole_coupling_size_MHz": 0.488, "highest_NQR_line_MHz": 0.133}, "N1": {"Vzz_1e21_V_per_m2": -2.42, "asymmetry": 0.34, "Vzz_axis": "towards a neighbouring Ti", "isotope": "14N", "quadrupole_coupling_size_MHz": 1.2, "highest_NQR_line_MHz": 1.0}, "N2": {"Vzz_1e21_V_per_m2": -2.59, "asymmetry": 0.41, "Vzz_axis": "towards a neighbouring Ti", "isotope": "14N", "quadrupole_coupling_size_MHz": 1.28, "highest_NQR_line_MHz": 1.09}, "N3": {"Vzz_1e21_V_per_m2": -2.34, "asymmetry": 0.38, "Vzz_axis": "towards a neighbouring Ti", "isotope": "14N", "quadrupole_coupling_size_MHz": 1.16, "highest_NQR_line_MHz": 0.978}, "N4": {"Vzz_1e21_V_per_m2": -2.92, "asymmetry": 0.13, "Vzz_axis": "towards a neighbouring Ti", "isotope": "14N", "quadrupole_coupling_size_MHz": 1.44, "highest_NQR_line_MHz": 1.13}}}, "ground_state": {"method": "r²SCAN", "program": "dft", "energy_above_hull_meV_per_atom": 28, "magnetic_order": "none"}, "notes_on_the_results": {"notes": ["By Löwdin's projections, N1's p orbital along the axis of Vzz holds 1.45 electrons, and the two across it 1.38 each on average; N2's p orbital along the axis of Vzz holds 1.43 electrons, and the two across it 1.36 each on average; N4's p orbital along the axis of Vzz holds 1.42 electrons, and the two across it 1.36 each on average. These counts move charge from anions to cations, so they compare only between sites with like neighbours, and to about 0.03 electron. In our tests an imbalance of under 0.2 electron followed the gradient poorly.", "Where the asymmetry is near 1, Vzz's sign and axis say little.", "The remaining notes are on the crystal's structure and ground state.", "The crystal's relaxation moved far from the starting structure.", "The crystal lies 28 meV per atom above another structure of this formula, one from the Materials Project in space group I2_12_12_1.", "At its size, the gap in r²SCAN is typically 20 to 40% too narrow, by our tests, and can be under half the real one."]}, "run_times": {"this_property": ["r²SCAN single point with electric field gradients (20 atoms, 150 k-points): 26 s on 16 vCPUs (Intel Xeon).", "r²SCAN single point (20 atoms, 150 k-points): 24 s on 16 vCPUs (AMD EPYC).", "Together these used 13 vCPU-minutes."]}}